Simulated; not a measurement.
{"formula": "GeTe", "space_group": "R3m", "property": "surface energy and band edges", "of": {"face": "(0 1 -1 2)", "terminations": ["Te, with Ge at 0.19 Å beneath it as cut", "Ge, with Te at 0.19 Å beneath it as cut"]}, "method": {"name": "r²SCAN+rVV10 on a slab", "program": "dft"}, "notes": ["The cut breaks 11.1 Ge–Te (2.81 to 3.23 Å) bonds per nm², for the two new faces together.", "The slab's two sides differ, so its energy and stress are their means, and any pair of numbers is in the order of the terminations.", "The slab is bare and stoichiometric. A learned potential (PET-OMat) chose its cut.", "The values leave out spin–orbit coupling.", "The remaining notes are on the crystal's structure and ground state.", "A real form can lie above another if it is made at high pressure or temperature. DFT can also misrank two forms, as r²SCAN puts rutile above anatase, and hcp Co above bcc.", "Without spin–orbit coupling, a narrow gap in r²SCAN+rVV10 of a compound of Sb, Te, Hg or Tl can be too wide as well as too narrow."], "caution": "Some of these results are doubtful; see the notes after them.", "values": {"mean_surface_energy_J_per_m2": null, "ionisation_energy_eV": null, "electron_affinity_eV": null}, "structure": {"cell": {"a": 4.172, "c": 10.811}, "sites": [["Ge", "3a", 0, 0, 0], ["Te", "3a", 0, 0, 0.4677]], "relaxed_in": "r²SCAN+rVV10", "starting_structure": "a calculated one from the Materials Project", "slab": {"atoms": 14, "thickness_A": 21.0, "surface_cell": {"a": 4.17, "b": 4.33, "gamma": 90.0}}}, "ground_state": {"method": "r²SCAN+rVV10", "program": "dft", "energy_above_hull_meV_per_atom": 24, "magnetic_order": "none"}, "notes_on_the_results": {"notes": ["As cut, the slab seems to have an electric field inside, from a polar cut or from charge that passes between its sides, and it wasn't relaxed. Another termination of this face needn't have one. Such a field tilts a slab's levels, and makes its energy depend on its thickness. So its figures are unreliable, and none is given as a value.", "The remaining notes are on the crystal's structure and ground state.", "The crystal lies 24 meV per atom above another structure of this formula, one from Alexandria in space group R-3m, whose strongest bonds, judged by their lengths, form layers."], "on_the_method": {"known_error": "None applies, since it gives no value."}}, "run_times": {"this_property": ["The learned potential PET-OMat, first guess at the structure, which DFT may not use (2 atoms): 10 s on 4 vCPUs (AMD EPYC).", "The learned potential PET-OMat, screening and relaxations of candidate slabs, 6 runs (at most 128 atoms): from 15 s (1 face) to 59 s (13 faces) on 16 vCPUs, summing to 3.1 min.", "r²SCAN+rVV10 single point, 12 runs (cell with vacuum): from 15 s (14 atoms, 49 k-points) to 5.2 min (44 atoms, 20 k-points) on 16 vCPUs (AMD EPYC), summing to 17 min.", "r²SCAN+rVV10 single point, 12 runs: from 7 s (2 atoms, 490 k-points) to 1.7 min (4 atoms, 1,976 k-points) on 4 vCPUs (AMD EPYC), summing to 7.0 min.", "r²SCAN+rVV10 relaxation in a fixed cell, 4 runs (cell with vacuum): from 2.1 min (16 atoms, 24 k-points, 5 steps) to 17 min (44 atoms, 12 k-points, 6 steps) on 16 vCPUs (AMD EPYC), summing to 31 min.", "r²SCAN+rVV10 single point with band energies, 2 runs (cell with vacuum): 2.6 min (22 atoms, 35 k-points, bands at 35 k-points) and 9.6 min (44 atoms, 20 k-points, bands at 20 k-points) on 16 vCPUs.", "r²SCAN+rVV10 single point with band energies (2 atoms, 7×7×7 k-mesh, bands at 1 k-point): 4 s on 4 vCPUs (AMD EPYC).", "HSE06 single point with band energies (2 atoms, 7×7×7 k-mesh, bands at 8 k-points): 58 s on 16 vCPUs (Intel Xeon).", "HSE06 single point, 2 runs (cell with vacuum): 3.3 min (16 atoms, 12 k-points) and 23 min (32 atoms, 6 k-points) on 16 vCPUs (AMD EPYC).", "Together these used 25 vCPU-hours.", "These runs were for 7 cuts of its faces together."]}}